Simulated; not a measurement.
{"material": "amorphous Sn₅₉Al₂₅Ga₁₆ oxide", "nominal_atomic_percent": {"Al": 8.94, "Ga": 5.72, "O": 64.22, "Sn": 21.11}, "how_its_cells_were_made": "The learned potential PET-MAD-S 1.6 cooled 6 melts of about 100 atoms (starting temperature 3200 to 4000 K) at 71 to 87 K/ps, with its pressure corrected to DFT's, to 45% of their starting temperature, and then to 300 K in a few ps. VASP, in r²SCAN+rVV10 without spin, then relaxed each glass's atoms and volume at 0 K. Springs kept the hot anions from pairing. So fast a quench leaves more disorder than a real glass has, and the composition may really crystallise or unmix.", "cell": "Number 2 of 6. One cell's values scatter about the glass's.", "atoms_in_the_cell": {"Al": 8, "Ga": 6, "O": 63, "Sn": 21}, "structure": {"method": "A learned potential's quench, last relaxed in r²SCAN+rVV10 by our DFT code.", "cubic_cell_side_angstrom": 10.669, "positions_angstrom": {"Al": [[1.22, 8.4, 1.68], [9.66, 5.64, 8.17], [3.47, 0.24, 1.68], [1.51, 10.38, 4.17], [4.09, 8.57, 4.9], [5.8, 1.96, 8.09], [0.94, 1.42, 1.82], [3.45, 3.68, 6.67]], "Ga": [[5.08, 8.61, 1.67], [5.13, 5.41, 0.11], [9.25, 8.47, 3.63], [8.06, 7.02, 6.28], [4.71, 3.36, 2.37], [8.97, 0.32, 8.82]], "O": [[8.45, 7.03, 4.4], [6.92, 0.31, 5.2], [6.77, 2.86, 6.44], [5.89, 6.36, 9.41], [7.82, 9.57, 2.92], [6.47, 3.21, 9.15], [1.79, 4.28, 6.57], [1.37, 8.26, 10.62], [3.21, 4.48, 2.55], [5.76, 5.38, 3.37], [4.53, 6.76, 1.23], [9.96, 3.15, 5.55], [3.32, 5.98, 7.82], [0.75, 5.3, 0.16], [7.56, 6.68, 1.05], [1.93, 6.87, 2.42], [1.51, 3.1, 9.38], [7.19, 0.92, 1.21], [0.68, 3.11, 1.47], [10.12, 8.52, 2.0], [3.85, 9.57, 0.56], [8.64, 9.44, 10.08], [4.78, 8.07, 3.39], [4.95, 10.5, 2.68], [7.15, 0.55, 8.32], [1.0, 4.36, 4.03], [5.26, 8.54, 6.17], [9.5, 4.14, 8.91], [0.72, 6.15, 8.2], [6.36, 8.66, 8.43], [4.06, 2.0, 1.33], [6.42, 6.15, 6.47], [5.02, 1.11, 9.72], [1.43, 1.41, 3.53], [8.4, 1.67, 3.62], [10.18, 0.62, 1.55], [8.63, 6.98, 8.54], [9.23, 0.71, 6.87], [6.05, 4.08, 1.14], [9.82, 5.51, 2.63], [7.99, 4.38, 4.13], [5.7, 2.62, 3.71], [5.02, 0.45, 7.16], [3.07, 9.97, 5.07], [1.44, 8.53, 7.06], [10.59, 9.53, 4.54], [3.64, 4.38, 10.27], [3.77, 8.54, 8.65], [10.6, 10.05, 8.51], [9.09, 5.5, 6.52], [9.11, 1.72, 10.0], [1.13, 0.61, 5.96], [3.22, 7.02, 5.06], [3.09, 2.25, 5.62], [4.03, 2.74, 8.04], [2.07, 9.77, 2.55], [8.61, 3.75, 0.96], [6.3, 8.95, 0.34], [0.34, 6.78, 5.16], [4.38, 4.64, 5.64], [2.09, 0.9, 0.58], [8.46, 8.84, 6.5], [2.6, 0.33, 8.61]], "Sn": [[6.64, 0.77, 3.23], [5.06, 7.08, 7.69], [9.83, 5.22, 4.66], [6.2, 4.35, 5.11], [8.77, 10.09, 1.26], [3.24, 2.15, 10.01], [6.68, 9.91, 6.8], [3.89, 6.27, 3.14], [1.75, 9.19, 9.0], [7.52, 7.65, 9.98], [7.29, 2.54, 0.07], [3.11, 0.55, 6.68], [7.78, 5.14, 2.22], [5.03, 9.81, 9.62], [1.17, 2.69, 5.14], [8.34, 1.92, 5.55], [1.11, 5.02, 2.13], [10.42, 9.74, 6.53], [10.32, 3.36, 10.44], [2.04, 5.09, 9.29], [1.78, 6.46, 6.41]]}}, "density": {"method": "The volume that VASP's r²SCAN+rVV10 gave after the learned potential's quench.", "known_error": "It was 4% from the measured density (root mean square) in 45 oxide glasses and dense films.", "g_per_cm3": 5.65}, "thermal_conductivity": {"method": "Calculated by the harmonic theory of Allen and Feldman, in r²SCAN+rVV10 without spin, by our plane-wave PAW DFT code. That relaxed the cell's atoms again at its volume, to 0.003 eV/Å, and found its force constants by perturbation theory, at 500 eV and Γ. They were interpolated to 4×4×4 wavevectors, with the long-ranged forces of the Born charges. A mode's diffusivity sums its couplings to the others by the heat flux, and we gave that sum's delta function a Gaussian's standard deviation of 1.2 meV, which is four spacings of the lower half of the modes. The modes have Bose–Einstein statistics, and the structure is frozen at every temperature. Anharmonicity, the long free paths of sound waves, any electrons' heat and a film's interfaces are left out.", "known_error": "It usually reads low, and it failed its check on films. For about 55 bulk oxide glasses at room temperature, it gave a median 0.8 of the measured value, and 0.65 to 1.1 for eight in ten. About a quarter of those were measured as diffusivities, which we multiplied by our own heat capacities. For 19 oxide and nitride films the median was 0.8 too, but that range was 0.5 to 1.6, and it predicted the changes between one laboratory's films no better than assuming none. In–Zn and In–Ga–Zn oxides read 0.45 to 0.75, and no oxide of Hf or Zr could be checked. Other temperatures are nearly unchecked, and the cold values can be much lower still, as Si₃N₄'s was at 100 K.", "at_300_k_w_per_m_k": 0.781, "along_x_y_and_z_at_300_k_w_per_m_k": [0.784, 0.736, 0.823], "by_temperature_w_per_m_k": {"100 K": 0.407, "150 K": 0.553, "200 K": 0.656, "250 K": 0.729, "300 K": 0.781, "400 K": 0.845, "500 K": 0.88, "600 K": 0.901}}, "dielectric_response": {"method": "Perturbation theory in r²SCAN+rVV10 by our DFT code, on a shifted 2×2×2 mesh, with the ions' part from the harmonic modes at Γ. One soft mode can dominate that part in a cell.", "known_error": "These weren't themselves checked against measurements. In 356 oxide cells both constants were a median 2% above those of a method in VASP, whose static constant erred by about 25% against measured oxides. That one was 1.6 to 1.8 times too high for five of nine films with much La or Zr, and only 0.4 to 0.6 of the four highest measured constants, those of Nb₂O₅, SrTa₂O₆, LaLuO₃ and a bismuth borate.", "electronic_dielectric_constant": 3.86, "static_dielectric_constant": 14.2, "mean_born_charges_e": {"Al": 2.9, "Ga": 3.03, "O": -2.01, "Sn": 4.05}}, "run_times": ["r²SCAN+rVV10 relaxation, perturbation theory with a field and Allen–Feldman sums in our DFT code (98 atoms): 564 s on 16 vCPUs (AMD EPYC)."]}